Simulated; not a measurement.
{"fragment": "SiClI2", "formula": "SiClI2", "face": "Mo₅Si₃(110)", "about": "Part of a network of reactions for the thermal atomic layer deposition of Mo5Si3 on itself. The slab was cut from the crystal at rev-vdW-DF2's lattice (a = 9.661, c = 4.905 Å), and is 6.8 Å thick, with its lowest 39% of atoms held and Si outermost. In rev-vdW-DF2 it had the lowest surface energy of 18 endings of 3 low-index faces that aren't polar, each in its smallest cell, at chemical potentials midway between those of the film's equilibria with its two neighbouring solids. In rev-vdW-DF2's tests of this slab with Cl, CO and an adatom, a finer k-mesh than the energies' moved an energy of adsorption by up to 0.01 eV (0.7%), a wider cell (where the site was the same) by 0.010 eV (0.5%), and more held layers by 0.11 eV (5.8%), where the percentages are of those energies' mean size.", "method": "Plane-wave PAW DFT. rev-vdW-DF2 made the structures and vibrations, from starts that learned potentials proposed, and r²SCAN+rVV10, optB88-vdW and RPBE are single points on those structures. optB88-vdW is close kin to rev-vdW-DF2, so their agreement shows little, and RPBE has no dispersion, so it binds large fragments too weakly. A star marks what is adsorbed. Each fragment is alone in its cell on a clean face, where a film that grows is crowded and rough. Energies are electronic, with no zero-point energy unless they say so. The slab is Mo30Si24, with its lowest 21 atoms held, in a cell of 1.01 nm² by 22.5 Å, with a dipole correction. Its k-mesh is 2×2 shifted for structures and 3×3 for energies, which are extrapolated from a Gaussian smearing of 0.2 eV. Each energy had a search for lower electronic states. rev-vdW-DF2's also tested for a magnet, and the other methods have spin only where it found one. Free molecules and solids were relaxed in rev-vdW-DF2 too, in cells and meshes of their own, and each method has one cutoff for them and the slab. Atoms count as bonded within 1.22 times the sum of their covalent radii plus 0.1 Å, and hollows of different stacking aren't told apart. Wavenumbers are with the slab held still, so by the reduced mass the stretch of a bond to one of its atoms is too low, by up to about half where that atom is much the lighter.", "search": "The learned potential PET-MAD relaxed 112 starts, which were made by docking it at random sites. It then tried 64 changes to the lowest. Another learned potential relaxed 144 more starts. DFT relaxed 5 of the proposed structures.", "known_errors": ["Against 9 binding energies of H, O and small molecules on Ru, Rh and Ir, derived from measurements, the mean absolute error was 0.33 eV (29% of the mean size) in rev-vdW-DF2, 0.49 (43%) in r²SCAN+rVV10, 0.33 (29%) in optB88-vdW and 0.29 (25%) in RPBE. In rev-vdW-DF2, all of them were too strong. RPBE's error is mostly that of NH₃ and two alkanes, which it binds too weakly or not at all. In rev-vdW-DF2, 7 differences between them of over 0.2 eV (0.61 on average) were 25% off, and 100% had the right sign. So rev-vdW-DF2 missed our pass mark (0.2 eV and 25%, with differences under 50% off and 85% right in sign). Trends between faces are barely tested. No measured case had a halogen, a precursor or a large ligand, or was on Mo or a compound.", "A random 75 early fragments were searched again, about three times as hard and from another seed. In rev-vdW-DF2 that found a state over 0.1 eV lower (3% of a mean formation energy) in 6 of them, by at most 0.8 eV. The larger ones among them had had about 50 to 65 starts on PET-MAD, where later ones have 112."], "first_starts_that_became_something_else_on_PET-MAD": {"SiClI* + I*": 18, "SiCl* + 2 I*": 8, "Cl* + 2 I* + Si*": 1, "SiI* + Cl* + I*": 1, "others": 1}, "formation_energy_eV": {"reaction": "HCl(g) + SiH4(g) + 2 HI(g) → SiClI2* + 3.5 H2(g)", "rev-vdW-DF2": -3.84, "r²SCAN+rVV10": -3.72, "optB88-vdW": -3.83, "RPBE": -1.94, "range": "1.90 eV, 57% of their mean size (0.12 eV without RPBE)", "signs": "agree"}, "in_rev-vdW-DF2": {"bonded": "Si to 1 Si; I to 2 Mo (×2)", "bonds_to_the_slab_Å": {"Si2–Si(s)": [2.54], "I3–Mo(s)": [2.81, 2.82], "I4–Mo(s)": [2.81, 2.82]}, "own_bonds_Å": {"Cl1–Si2": 2.17, "Si2–I3": 2.89, "Si2–I4": 2.89}, "bader_charge_e": -0.5, "bader_charges_e": {"Cl1": -0.73, "Si2": 0.81, "I3": -0.29, "I4": -0.29}, "work_function_eV": {"clean": 4.92, "with_it": 4.67}, "d_band_centre_of_the_bonded_atoms_when_clean_eV": -0.32, "largest_move_of_a_slab_atom_Å": 0.16, "wavenumbers_cm-1": "48 62 79 81 87 101 115 120 126 172 211 379", "poses_and_their_eV_above_it_on_the_structures_mesh": [["Si to 1 Si; I to 2 Mo (×2)", 0.0], ["Cl to 2 Mo; Si to 1 Si; I to 2 Mo", 0.11], ["Si to 1 Mo and 1 Si; I to 1 Mo", 0.32], ["Cl to 1 Mo; Si to 1 Mo", 0.33], ["Si to 1 Mo and 1 Si; I to 2 Mo", 0.59]], "structure_Å": "Cl1 0.00 0.00 2.61; Si2 1.33 1.43 1.66; I3 3.30 -0.67 1.51; I4 -0.92 3.25 1.51; Si(s) 1.16 1.25 -0.86; Mo(s) 3.93 0.56 -0.94; Mo(s) 2.07 -1.42 -0.91; Mo(s) 0.27 3.96 -0.94; Mo(s) -1.57 1.96 -0.91"}, "run_times": ["a search for a fragment's poses with the learned potential PET-MAD (58 atoms): 453 s on 16 vCPUs (AMD EPYC).", "relaxations with a learned potential, and not DFT (58 atoms): 14 s on one shared H100.", "rev-vdW-DF2 relaxation of a slab, 6 runs (54 to 58 atoms): 20 to 84 s each on 16 vCPUs (AMD EPYC, Intel Xeon).", "rev-vdW-DF2 single point on a slab, with a search for lower electronic states, 3 runs (54 to 58 atoms): 14 to 194 s each on 16 vCPUs (AMD EPYC, Intel Xeon).", "r²SCAN+rVV10 single point on a slab, with a search for lower electronic states, 2 runs (54 to 58 atoms): 87 to 105 s each on 16 vCPUs (AMD EPYC, Intel Xeon).", "optB88-vdW single point on a slab, with a search for lower electronic states, 2 runs (54 to 58 atoms): 19 to 58 s each on 16 vCPUs (AMD EPYC).", "RPBE single point on a slab, with a search for lower electronic states, 2 runs (54 to 58 atoms): 16 to 44 s each on 16 vCPUs (AMD EPYC).", "rev-vdW-DF2 force constants of an adsorbate by finite differences in the DFT code (58 atoms): 198 s on 16 vCPUs (AMD EPYC)."]}